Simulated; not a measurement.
{"formula": "Nd2Te5", "space_group": "Cmcm", "property": "electric field gradients and quadrupole couplings", "method": {"name": "r²SCAN+rVV10", "program": "our DFT code", "known_error": "In our tests on 74 crystals, 83 quadrupole couplings of various elements lay typically 10% from the measured ones, and within 25% four times in five, though small ones can be far off."}, "notes": ["The gradients are for atoms at rest. Vzz is the tensor's principal value of largest size. A site's number counts its element's sites in the structure's order.", "Spin–orbit coupling is left out, which can move the gradients at and beside Te. In our tests it moved some heavy elements' by next to nothing, and Bi's in Bi₂Se₃ by over half.", "In our tests on five metals of lanthanides with 4f in the core, each relaxed in both codes, our DFT code's and VASP's gradients at atoms other than the lanthanide and Pt differed by up to a quarter, and small ones and their asymmetries by more.", "The remaining notes are on the crystal's structure and ground state.", "Nd is calculated as trivalent, with its 4f electrons held in the core, so their moment and levels are left out. Its PAW file is pslibrary's, regenerated with an added f projector that was set by agreement with VASP.", "The ground state's values with spin–orbit coupling are our DFT code's without it, plus the changes that VASP finds in r²SCAN, since our DFT code can't add it with our PAW files that hold 4f electrons in the core."], "caution": "Some of these results are doubtful; see the notes after them.", "values": {"sites": {"Nd1": {"Vzz_1e21_V_per_m2": null}, "Nd2": {"Vzz_1e21_V_per_m2": null}, "Te1": {"Vzz_1e21_V_per_m2": -10.1, "asymmetry": 0.08, "Vzz_axis": "along b (towards a neighbouring Nd)"}, "Te2": {"Vzz_1e21_V_per_m2": -5.84, "asymmetry": 0.15, "Vzz_axis": "along b (towards a neighbouring Nd)"}, "Te3": {"Vzz_1e21_V_per_m2": -57.6, "asymmetry": 0.05, "Vzz_axis": "along b"}, "Te4": {"Vzz_1e21_V_per_m2": -33.9, "asymmetry": 0.03, "Vzz_axis": "along b"}, "Te5": {"Vzz_1e21_V_per_m2": -56.7, "asymmetry": 0.09, "Vzz_axis": "along b"}}}, "structure": {"cell": {"a": 4.436, "b": 44.608, "c": 4.393}, "sites": [["Nd", "4c", 0, 0.0986, 0.25], ["Nd", "4c", 0, 0.307, 0.25], ["Te", "4c", 0, 0.1731, 0.25], ["Te", "4c", 0, 0.3797, 0.25], ["Te", "4c", 0, 0.5421, 0.25], ["Te", "4c", 0, 0.7501, 0.25], ["Te", "4c", 0, 0.9581, 0.25]], "relaxed_in": "r²SCAN+rVV10", "starting_structure": "a measured one from the Crystallography Open Database"}, "ground_state": {"method": "r²SCAN+rVV10", "program": "our DFT code", "energy_above_hull_meV_per_atom": 1, "magnetic_order_without_4f_moments": "none"}, "notes_on_the_results": {"notes": ["In 10²¹ V/m², Vzz comes out as +0.12 (asymmetry 0.11) at Nd1 and −1.17 (asymmetry 0.03) at Nd2. That isn't given as a value, since the 4f electrons are frozen as a round shell, which leaves out their own gradient.", "At Te2, a coarser mesh of k-points changes the gradient by 7%.", "By Löwdin's projections, Te3's p orbital along the axis of Vzz holds 1.68 electrons, and the two across it 1.23 each on average; Te4's p orbital along the axis of Vzz holds 1.57 electrons, and the two across it 1.31 each on average; Te5's p orbital along the axis of Vzz holds 1.67 electrons, and the two across it 1.23 each on average. These counts move charge from anions to cations, so they compare only between sites with like neighbours, and to about 0.03 electron. In our tests such counts followed large changes of a gradient, but not always those of about 10%."]}, "run_times": {"this_property": ["Our DFT code, r²SCAN+rVV10 single point with electric field gradients, 2 runs (14 atoms): 34 s (240 k-points) and 41 s (400 k-points) on 16 vCPUs (AMD EPYC).", "Our DFT code, r²SCAN+rVV10 single point (14 atoms, 495 k-points): 62 s on 16 vCPUs (AMD EPYC).", "Together these used 37 vCPU-minutes."]}}